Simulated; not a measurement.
{"formula": "PbPuTiO6", "space_group": "P-31c", "property": "magnetic ground state among collinear orders", "method": {"name": "r²SCAN", "program": "dft", "known_error": "On compounds of Ce, Yb and the actinides in our tests, it told rightly whether a magnet has a net moment or is an antiferromagnet in 29 of 41, and gave moments to 30 of 43 that have no magnetic order."}, "notes": ["The moments are spins alone, and a site's is that within a sphere whose radius is about 0.4 of its atom's shortest bond.", "The values with spin–orbit coupling rest on a further run, with no atom moved and the spins started along c. All the others leave it out. A small change in an actinide's spin doesn't show that the coupling matters little.", "A partly filled 5f shell has several states in r²SCAN, and a calculation can end in one that is up to 0.1 eV per atom above the lowest, with another gap and another ranking of the magnetic orders.", "The moments on plutonium are the spins alone, without the orbital moment, which opposes the spin and is usually as large or larger. The real moments on plutonium, and their order, may be quite different, or they may vanish.", "r²SCAN puts the filled 5f levels of plutonium too high and the empty ones too low, so the real gap may be much wider than r²SCAN's, as it was by 1.5 to 2 eV in our tests of three dioxides.", "With spin–orbit coupling a gap in r²SCAN is usually too narrow, so it needn't be nearer the real one than the gap without."], "caution": "Some of these results are doubtful; see the notes after them.", "values": {"magnetic_order": "ferromagnetic", "kind_of_order_is_decided_in_this_method": false, "net_moment_μB_per_formula_unit": 2.0, "magnetisation_T": 0.17, "site_moments_μB": {"Pu": 2.05, "O": -0.07}, "with_spin_orbit": {"sizes_of_spin_moments_μB": {"Pu": 1.87}, "net_spin_moment_μB_per_formula_unit": 1.82}, "without_it_on_the_same_k_points": {"sizes_of_spin_moments_μB": {"Pu": 2.05}, "net_spin_moment_μB_per_formula_unit": 2.0}, "list_of_orders": [{"order": "parallel spins", "energy_meV_per_magnetic_atom": 0}, {"order": "spins opposed in none of the Pu–Pu pairs at 5.41 Å and half at 6.12 Å", "energy_meV_per_magnetic_atom": 0.6}, {"order": "spins opposed in none of the Pu–Pu pairs at 5.41 Å and all at 6.12 Å", "energy_meV_per_magnetic_atom": 1.1}, {"order": "spins opposed in 2/3 of the Pu–Pu pairs at 5.41 Å and 2/3 at 6.12 Å", "energy_meV_per_magnetic_atom": 9.0}]}, "structure": {"cell": {"a": 5.409, "c": 10.518}, "sites": [["Pb", "2b", 0, 0, 0], ["Pu", "2c", "1/3", "2/3", 0.25], ["Ti", "2d", "2/3", "1/3", 0.25], ["O", "12i", 0.0121, 0.3821, 0.6472]], "relaxed_in": "r²SCAN", "starting_structure": "a calculated one from the Alexandria database"}, "ground_state": {"method": "r²SCAN", "program": "dft", "energy_above_hull_meV_per_atom": 95}, "notes_on_the_results": {"notes": ["By their coarse meshes of k-points, the list's energies can be several meV off.", "The magnetic order is undecided, since the lowest states are too close to rank with confidence. One of them has opposed spins and no net moment, and the values are for another.", "This is the lowest state found from seven collinear starts. The list's distances and energies, per Pu, are from rougher runs with fewer k-points, on the structure relaxed from parallel spins. With the full k-points, and relaxed only where that promised a gain, the best other state lies 0.5 meV per Pu higher. The gap depends on the order: in r²SCAN and on the same k-points, another state, with opposed spins and no net moment, has a gap that is 0.07 eV wider. In the rougher runs, an opposed order at +1.1 meV per Pu has a gap in r²SCAN that is 0.26 eV wider than parallel spins'. The list leaves out further states, from +9.2 up."]}}